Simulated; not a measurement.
{"formula": "BiInRuO6", "space_group": "P-31c", "property": "band gap", "method": {"name": "HSE06, without phonons or spin–orbit coupling", "program": "dft", "known_error": "In our tests HSE06 left no gap in two magnets that are measured to have one of about 1 eV or more."}, "notes": ["The calculation keeps the crystal's symmetry, so it could miss a gap that needs orbitals or charges to order, or atoms to pair.", "Spin–orbit coupling, which is left out, can open a gap in a partly filled 4d or 5d shell.", "The remaining notes are on the crystal's structure and ground state.", "Without a U, r²SCAN can turn an insulating oxide or halide with moments into a metal.", "The magnetic orders were compared without spin–orbit coupling, which is strong on Ru, and can change which is lowest.", "r²SCAN can give a metal moments that are too large, or that the real one lacks, and can choose the wrong order."], "values": {"band_gap_eV": 0.0}, "structure": {"cell": {"a": 5.369, "c": 9.269}, "sites": [["Bi", "2b", 0, 0, 0], ["In", "2c", "1/3", "2/3", 0.25], ["Ru", "2d", "2/3", "1/3", 0.25], ["O", "12i", 0.0288, 0.3728, 0.6326]], "relaxed_in": "r²SCAN", "starting_structure": "a calculated one from the Alexandria database"}, "ground_state": {"method": "r²SCAN", "program": "dft", "energy_above_hull_meV_per_atom": 81, "band_gap_eV": 0.0, "band_gap_with_spin_orbit_eV": 0.0, "magnetic_order": "ferromagnetic"}, "notes_on_the_results": {"notes": ["Neither spin has a gap at the Fermi level in HSE06."]}, "run_times": {"this_property": ["HSE06 single point with band energies, 2 runs (18 atoms, 75 k-points, bands at 6 k-points, spin-polarised): 87 to 88 s each on 16 vCPUs (AMD EPYC).", "PBEsol+U single point, 6 runs (18 atoms, 12 k-points, spin-polarised): 7 to 12 s each on 4 vCPUs (AMD EPYC), summing to 58 s.", "PBEsol+U search for the lowest filling of the orbitals (18 atoms, 12 k-points, spin-polarised, light settings): 33 s on 4 vCPUs (AMD EPYC).", "Together these used 53 vCPU-minutes."]}}